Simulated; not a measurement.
{"material": "amorphous SiO₂/largely crystalline HfO₂ with an oxide layer of 75% Nb and 25% Y", "family": "dipole layers between amorphous silica and largely crystalline hafnia", "design": {"dopant": "Y", "codopant": "Nb", "share": 75}, "added_cations_1e14_per_cm2": {"Nb": 5.44, "Y": 1.81}, "method": "Learned potentials made this structure. NEP89 quenched the two films, and PET-MAD relaxed them, and then, with every mass set to 25 u, melted the middle of the stack at 5000 K, held it at 3200 K for 4.5 ps, cooled it to 1400 K in 9 ps and then to 100 K, and relaxed it. r²SCAN at 500 eV (PAW, Γ point, dipole correction) then relaxed it for up to 12 steps, towards 0.12 eV/Å. Atoms tagged 0 stayed where the potentials put them, and those tagged 2 moved as one body. The undoped stacks' and crystalline oxides' values were calculated beforehand in the DFT code, with the same PAW files. A threshold shift is the vacuum step of a blank, which is the same stack with a layer of HfO₂, less this stack's.", "check_against_measurements": "This method missed its check: for six elements, differences between mean shifts were 0.32 V off, where 0.25 was allowed and predicting no change gives 0.44. That supports a large change's direction, and not its size. The other quantities are unchecked. No measured shift was compared for Nb. Measured with Y alone, in other stacks: −0.14 V for 0.1 nm of its oxide, and −0.22 V for 0.7 nm (Zheng et al., IEEE Transactions on Electron Devices, 2022).", "limits": "There is no silicon channel, gate metal or fixed charge, and the layer was put at the interface by hand. The potentials have no explicit long-range electrostatics. PET-MAD's energies favour large dipoles more than r²SCAN's do, so it probably exaggerates differences between layers. The slab's free faces can set its gap. The melt's height is fixed by an assumed volume for each oxide, which the added thickness mostly repeats.", "note": "This is one small glass. Its step scatters from glass to glass by 0.6 to 1.2 V, depending on the layer, so only the mean of many is a prediction. A state's shares are as the DFT code divides it among the atoms, and another division would give other shares.", "zero_of_the_shifts": "The blank only adds HfO₂ to HfO₂, which should shift nothing, yet its vacuum step lies 0.26 ± 0.05 V from that of the stack with no layer, for an unknown cause. So the zero of these shifts is unsure by about that much, and those from the blank were mostly more negative than the measured ones. This layer's mean shift is negative from the blank and positive from the stack with no layer, so the calculation doesn't show which way it moves a threshold.", "threshold_shift_of_all_cells_V": {"mean": -0.268, "standard_error": 0.062, "cells": 126, "mean_from_the_stack_with_no_layer": 0.007}, "r2SCAN": {"vacuum_step_hafnia_less_silica_eV": -1.041, "slab_gap_eV": 3.399, "highest_filled_state_shares": {"O": 0.96, "Si": 0.0, "Hf": 0.04, "Y": 0.0, "Nb": 0.0}, "lowest_empty_state_shares": {"O": 0.31, "Si": 0.0, "Hf": 0.05, "Y": 0.01, "Nb": 0.63}, "threshold_shift_V": -0.649, "largest_force_left_eV_per_angstrom": 0.115, "dopants": {"Nb": {"effective_coordination_number": 4.14, "oxygen_bond_angstrom": 1.904, "share_of_its_oxygens_on_Si": 0.19, "share_of_its_oxygens_on_Hf": 0.56}, "Y": {"effective_coordination_number": 5.38, "oxygen_bond_angstrom": 2.315, "share_of_its_oxygens_on_Si": 0.2, "share_of_its_oxygens_on_Hf": 0.3}}, "Si_O_Si_bridges": 45, "oxygens_on_one_Si": 6, "O_O_bonds": 0}, "structure_from_the_learned_potentials": {"cell_angstrom": [10.5, 10.5, 30.0], "elements": "O O O O O O O O O Si O O Si Si O Si Si Si O O O O O O O Si O O O O O Si O O O O O O O O O O Si Si Si O Si O O O Si O O O Si Si O O Si Si Si O Si O Si Si O O Si O Si Si O Hf O O O O O O O Hf Hf O O O Hf Hf O Hf O O O Hf Hf O Hf O O O Hf O O O O O O Hf O O O O Hf O O Hf O Hf Hf O O O O Hf O Hf O O O O O Hf O Hf Hf O Hf Hf O Hf O Hf O O O O O Y O Y O O O O O Nb O O Nb Nb Nb O O O O O O O Nb Nb", "tags": "10010001001010111010110111011000110111100011001000000010111011111011000022212112122111212112221111111212121121222111112212211211122222122122212211111111111111111111111111", "positions_angstrom": [[2.438, 2.601, 10.408], [7.977, 2.748, 7.062], [0.426, 9.484, 7.644], [2.137, 5.775, 17.556], [2.584, 2.646, 5.934], [4.185, 0.449, 6.395], [9.515, 9.741, 5.457], [1.551, 5.736, 10.013], [2.039, 4.202, 7.961], [7.746, 1.691, 8.257], [0.022, 9.842, 12.458], [6.371, 1.012, 7.8], [2.576, 1.16, 9.661], [0.568, 9.525, 6.018], [6.022, 4.143, 13.263], [5.304, 5.119, 9.906], [1.581, 5.831, 11.615], [9.56, 9.828, 8.432], [6.345, 10.157, 10.489], [1.297, 8.131, 5.52], [8.588, 6.1, 10.338], [4.084, 0.631, 9.85], [8.597, 4.931, 5.82], [8.613, 8.15, 12.007], [7.491, 2.026, 9.835], [2.319, 2.886, 12.015], [0.085, 3.268, 6.432], [8.311, 5.665, 12.911], [5.426, 6.345, 11.003], [8.351, 9.051, 7.676], [9.152, 0.88, 8.262], [5.559, 10.349, 7.053], [3.755, 2.795, 12.777], [0.176, 6.522, 12.054], [2.138, 6.81, 7.696], [1.621, 0.159, 10.518], [9.619, 9.401, 9.974], [6.124, 1.811, 12.079], [1.651, 4.336, 12.246], [9.245, 4.48, 8.404], [2.243, 1.184, 8.087], [7.773, 6.522, 7.771], [9.046, 6.596, 11.817], [4.358, 7.39, 11.724], [9.147, 3.828, 6.896], [1.614, 5.299, 5.638], [5.251, 3.158, 12.252], [8.038, 7.598, 5.435], [1.598, 0.23, 5.685], [6.657, 4.666, 9.031], [1.607, 3.85, 6.442], [4.051, 5.562, 8.954], [10.165, 6.702, 6.8], [6.602, 9.758, 5.914], [7.044, 1.014, 11.037], [1.216, 6.734, 6.361], [1.428, 1.679, 12.667], [4.923, 7.954, 13.127], [4.934, 9.753, 9.823], [2.69, 1.112, 6.517], [5.48, 7.551, 14.607], [2.912, 6.672, 12.017], [9.214, 9.569, 11.531], [4.187, 8.592, 10.649], [1.465, 0.092, 12.144], [8.066, 5.465, 8.952], [4.992, 3.811, 10.79], [8.334, 0.394, 11.788], [8.619, 6.443, 6.399], [5.19, 9.317, 8.285], [2.451, 5.576, 8.709], [8.099, 9.102, 6.064], [5.555, 3.921, 22.748], [4.086, 7.422, 24.135], [2.79, 2.175, 24.51], [0.195, 2.196, 17.099], [5.232, 9.172, 24.561], [4.091, 2.149, 20.114], [4.109, 2.197, 16.977], [8.085, 3.923, 22.558], [6.941, 5.678, 20.89], [6.672, 5.672, 23.039], [1.421, 2.175, 23.035], [1.652, 2.149, 20.97], [6.975, 4.371, 18.699], [9.556, 0.361, 18.629], [1.423, 9.174, 23.033], [8.355, 4.195, 17.119], [10.484, 2.172, 24.562], [3.041, 0.511, 20.468], [9.825, 5.599, 17.186], [2.791, 9.176, 24.508], [2.789, 5.678, 24.509], [4.085, 0.422, 24.138], [0.335, 2.127, 19.199], [4.318, 5.364, 20.227], [2.983, 3.776, 20.487], [6.912, 9.163, 20.903], [9.482, 5.774, 20.337], [4.377, 10.174, 18.0], [2.877, 7.394, 20.433], [2.836, 7.424, 22.551], [7.671, 2.149, 17.036], [5.23, 5.671, 24.561], [4.256, 7.511, 18.822], [8.04, 5.674, 24.514], [6.984, 2.225, 20.905], [8.136, 3.894, 20.456], [0.305, 3.924, 22.749], [9.438, 2.048, 20.644], [0.306, 7.424, 22.748], [10.484, 9.173, 24.561], [9.336, 7.423, 24.141], [4.185, 9.303, 20.642], [9.469, 3.738, 18.856], [0.46, 5.506, 18.837], [0.08, 0.287, 15.352], [9.168, 0.708, 16.661], [4.084, 3.921, 24.139], [8.086, 0.423, 22.556], [9.955, 7.585, 15.322], [8.042, 2.175, 24.516], [8.087, 7.422, 22.556], [5.617, 9.083, 19.298], [8.121, 3.99, 15.096], [6.673, 2.174, 23.041], [1.697, 9.182, 20.871], [1.217, 7.344, 19.348], [5.072, 5.963, 14.872], [2.835, 0.424, 22.552], [5.558, 0.424, 22.749], [9.338, 0.422, 24.139], [0.307, 0.423, 22.745], [1.421, 5.675, 23.035], [0.438, 9.212, 19.154], [5.232, 2.172, 24.565], [6.674, 9.173, 23.038], [8.137, 0.476, 20.4], [5.56, 7.422, 22.748], [9.336, 3.923, 24.142], [8.041, 9.176, 24.514], [8.353, 7.429, 20.397], [2.833, 3.924, 22.554], [10.483, 5.674, 24.563], [4.75, 5.239, 17.421], [8.277, 9.37, 16.537], [1.854, 5.601, 20.928], [2.072, 1.991, 15.949], [5.934, 0.515, 15.749], [1.051, 8.994, 14.62], [6.814, 7.394, 18.924], [9.387, 7.858, 18.413], [7.429, 5.949, 16.474], [2.53, 4.124, 15.378], [7.099, 7.361, 14.492], [8.703, 7.526, 16.592], [1.596, 3.764, 19.013], [6.709, 0.284, 18.858], [7.094, 5.317, 14.338], [3.223, 5.631, 16.132], [3.363, 9.067, 16.702], [2.405, 9.695, 13.028], [1.624, 8.931, 17.384], [2.864, 10.388, 15.58], [9.422, 9.203, 20.595], [5.06, 8.43, 15.884], [2.716, 7.421, 15.486], [1.63, 0.5, 19.018], [5.612, 5.792, 18.942], [5.704, 1.289, 17.247]]}, "structure_after_r2SCAN": {"cell_angstrom": [10.5, 10.5, 30.0], "elements": "O O O O O O O O O Si O O Si Si O Si Si Si O O O O O O O Si O O O O O Si O O O O O O O O O O Si Si Si O Si O O O Si O O O Si Si O O Si Si Si O Si O Si Si O O Si O Si Si O Hf O O O O O O O Hf Hf O O O Hf Hf O Hf O O O Hf Hf O Hf O O O Hf O O O O O O Hf O O O O Hf O O Hf O Hf Hf O O O O Hf O Hf O O O O O Hf O Hf Hf O Hf Hf O Hf O Hf O O O O O Y O Y O O O O O Nb O O Nb Nb Nb O O O O O O O Nb Nb", "tags": "10010001001010111010110111011000110111100011001000000010111011111011000022212112122111212112221111111212121121222111112212211211122222122122212211111111111111111111111111", "positions_angstrom": [[2.42, 2.574, 10.41], [7.977, 2.748, 7.062], [0.426, 9.484, 7.644], [2.287, 5.511, 17.324], [2.584, 2.646, 5.934], [4.185, 0.449, 6.395], [9.515, 9.741, 5.457], [1.575, 5.723, 10.024], [2.039, 4.202, 7.961], [7.746, 1.691, 8.257], [0.035, 9.8, 12.426], [6.371, 1.012, 7.8], [2.565, 1.136, 9.661], [0.568, 9.525, 6.018], [6.119, 4.023, 13.071], [5.295, 5.073, 9.888], [1.622, 5.809, 11.621], [9.56, 9.828, 8.432], [6.381, 10.094, 10.437], [1.297, 8.131, 5.52], [8.642, 6.125, 10.3], [4.056, 0.568, 9.881], [8.597, 4.931, 5.82], [8.622, 8.118, 12.001], [7.496, 2.001, 9.842], [2.318, 2.856, 12.012], [0.085, 3.268, 6.432], [8.431, 5.565, 12.81], [5.448, 6.255, 11.018], [8.351, 9.051, 7.676], [9.152, 0.88, 8.262], [5.559, 10.349, 7.053], [3.766, 2.768, 12.74], [0.244, 6.564, 12.04], [2.138, 6.81, 7.696], [1.559, 0.17, 10.49], [9.608, 9.378, 9.964], [6.046, 1.676, 12.018], [1.641, 4.305, 12.238], [9.245, 4.48, 8.404], [2.243, 1.184, 8.087], [7.773, 6.522, 7.771], [9.112, 6.589, 11.781], [4.419, 7.33, 11.736], [9.147, 3.828, 6.896], [1.614, 5.299, 5.638], [5.245, 3.063, 12.144], [8.038, 7.598, 5.435], [1.598, 0.23, 5.685], [6.657, 4.666, 9.031], [1.607, 3.85, 6.442], [4.051, 5.562, 8.954], [10.165, 6.702, 6.8], [6.602, 9.758, 5.914], [7.051, 0.95, 11.012], [1.216, 6.734, 6.361], [1.489, 1.619, 12.716], [5.056, 7.876, 13.116], [4.939, 9.711, 9.831], [2.69, 1.112, 6.517], [5.637, 7.372, 14.558], [2.965, 6.621, 12.05], [9.219, 9.538, 11.524], [4.24, 8.519, 10.651], [1.465, 0.044, 12.114], [8.066, 5.465, 8.952], [4.96, 3.718, 10.69], [8.332, 0.356, 11.796], [8.619, 6.443, 6.399], [5.19, 9.317, 8.285], [2.451, 5.576, 8.709], [8.099, 9.102, 6.064], [5.712, 3.616, 22.417], [4.242, 7.117, 23.804], [2.947, 1.87, 24.179], [0.283, 1.986, 16.784], [5.389, 8.866, 24.23], [4.237, 1.858, 19.764], [4.257, 1.878, 16.573], [8.242, 3.618, 22.227], [7.06, 5.375, 20.554], [6.829, 5.366, 22.708], [1.578, 1.87, 22.704], [1.812, 1.84, 20.635], [7.113, 4.038, 18.398], [9.676, 0.095, 18.315], [1.579, 8.868, 22.702], [8.531, 3.878, 16.831], [10.64, 1.866, 24.231], [3.2, 0.2, 20.106], [9.946, 5.348, 16.91], [2.948, 8.871, 24.177], [2.946, 5.373, 24.178], [4.242, 0.117, 23.807], [0.48, 1.834, 18.886], [4.444, 5.1, 19.928], [3.133, 3.47, 20.158], [7.056, 8.851, 20.569], [9.6, 5.482, 20.042], [4.403, 9.963, 17.85], [2.998, 7.096, 20.11], [2.992, 7.118, 22.22], [7.801, 1.853, 16.732], [5.387, 5.366, 24.23], [4.327, 7.249, 18.494], [8.197, 5.37, 24.184], [7.124, 1.919, 20.571], [8.283, 3.585, 20.142], [0.462, 3.619, 22.418], [9.582, 1.75, 20.333], [0.463, 7.119, 22.417], [10.641, 8.868, 24.23], [9.493, 7.118, 23.81], [4.341, 8.986, 20.383], [9.628, 3.459, 18.572], [0.603, 5.207, 18.561], [0.344, 0.06, 15.125], [9.322, 0.45, 16.348], [4.241, 3.616, 23.808], [8.242, 0.118, 22.225], [10.092, 7.248, 15.011], [8.199, 1.87, 24.185], [8.244, 7.117, 22.226], [5.728, 8.789, 18.999], [8.252, 3.705, 14.809], [6.83, 1.869, 22.71], [1.847, 8.906, 20.534], [1.306, 7.065, 19.066], [5.224, 5.776, 14.693], [2.992, 0.119, 22.221], [5.714, 0.119, 22.418], [9.495, 0.117, 23.808], [0.464, 0.118, 22.414], [1.578, 5.37, 22.704], [0.541, 8.926, 18.85], [5.389, 1.867, 24.234], [6.83, 8.868, 22.707], [8.274, 0.18, 20.07], [5.716, 7.117, 22.416], [9.492, 3.618, 23.811], [8.198, 8.871, 24.182], [8.484, 7.144, 20.059], [2.99, 3.619, 22.223], [10.64, 5.369, 24.232], [4.881, 4.893, 17.16], [8.524, 9.1, 16.212], [1.972, 5.289, 20.586], [2.145, 1.679, 15.569], [6.094, 0.125, 15.523], [1.228, 8.683, 14.461], [6.902, 7.088, 18.604], [9.453, 7.582, 18.127], [7.546, 5.6, 16.24], [2.638, 3.885, 15.132], [7.264, 7.2, 14.472], [8.834, 7.231, 16.267], [1.745, 3.458, 18.693], [6.834, -0.034, 18.539], [7.221, 5.099, 14.19], [3.374, 5.351, 15.9], [3.454, 8.77, 16.559], [2.454, 9.6, 12.878], [1.63, 8.61, 17.037], [3.056, 10.072, 15.4], [9.562, 8.917, 20.301], [5.213, 8.137, 15.904], [2.889, 7.157, 15.256], [1.75, 0.198, 18.679], [5.774, 5.469, 18.661], [5.833, 1.004, 16.952]]}, "run_times": ["melt and quench of 2 cells with the learned potential PET-MAD, 64 runs (170 atoms): 3,307 to 7,091 s each on 4 vCPUs (AMD EPYC, Intel Xeon).", "r²SCAN relaxation, 127 runs (170 atoms): 112 to 1,051 s each on 16 vCPUs (AMD EPYC, Intel Xeon).", "HSE06 single point, 4 runs (170 atoms): 429 to 949 s each on 16 vCPUs (AMD EPYC, Intel Xeon)."]}